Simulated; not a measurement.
{"property": "formation energy and charge levels of a defect in a 2D semiconductor or insulator", "host": "monolayer MoS₂ (2H)", "formula": "MoS2", "defect": "Te on a site of S beside a vacancy on a site of S in the same plane of atoms", "symbol": "Te_S–v_S", "series": ["Atoms on a site of S, beside a vacancy on a site of S in the same plane of atoms, in monolayer MoS₂, with what is put in changing", "Monolayers with Te on the site of an anion beside a vacancy on the site of an anion in the same plane of atoms, with the host changing"], "method": "Plane-wave PAW DFT in our DFT code, on a free-standing monolayer that repeats only in its plane, with no symmetry and no vibrations. r²SCAN+rVV10 made 66 rough relaxations in a cell of 48 sites at one k-point, from different sites, remade bonds, random moves and net spins, and from the lowest neutral shapes among 120 relaxations in the learned potential PET-MAD and in another. r²SCAN+rVV10 relaxed the lowest few at each charge in the main cell of 108 sites at Γ, and HSE06, which has no dispersion here, relaxed the lowest few of those, and each charge's shape at the next. r²SCAN+rVV10 also tried HSE06's lowest. rev-vdW-DF2 relaxed only r²SCAN+rVV10's lowest, or failing that HSE06's. Each of these three functionals has its own lattice, which is held. Forces were brought under 0.025 eV/Å. The charges from −2 to +2 were tried. The screened hybrid is a single point on HSE06's structure. It is r²SCAN with a share of exact exchange that follows the sheet's calculated screening, from 6% at short range to 100% at long range. Spin–orbit coupling is only in the values that name it, which are single points with any moment along the normal. Each listed charge's lowest state in the main cell was tested by our DFT code's search for lower electronic states. A charged cell is corrected to a lone defect by our own form of the dielectric-slab correction (after Komsa and others, Phys. Rev. X 4, 031044), with r²SCAN+rVV10's static polarisabilities and the far atoms' potentials.", "lab_check_and_known_error": "This kind missed its lab check for levels, sites and ionisation energies, and passed it for the type of doping. The levels were measured by tunnelling in Mo and W dichalcogenides on substrates, while these sheets are free, and are themselves uncertain by 0.1 to 0.35 eV. With spin–orbit shifts added, HSE06's one-electron levels missed 21 measured depths by 0.30 eV on average (14% of the gap, against a mark of 10%), mostly by being shallower, and ordered 87% of clearly different pairs rightly. Its charge transition levels missed 12 by 0.29 eV (15%), the screened hybrid's by 0.27 (14%), and both ordered only 55% rightly. HSE06 had the measured type of doping in 24 of 26 cases, and the site, shape or spin in 10 of 14, some of them measured on thicker crystals, and two hosts' ionisation energies missed by 3% on average. Before doubtful measurements were set aside those were 25 of 29, 10 of 15 and, for three hosts, 6%. No formation energy was checked against a measurement. In r²SCAN+rVV10, and mostly in Mo and W dichalcogenides, a cell about twice as large moved formation energies and levels by 0.02 eV on average (under 1% of the mean energy or gap), though a shallow carrier's can move by 0.2. In that functional VASP repeated 49 formation energies to 0.02 eV on average (0.7% of their mean size), and 99 levels to under 0.01 eV (0.3% of the gap). In 59 cases from across this kind, a search with three times the starts found an HSE06 state that was over 0.1 eV lower (4% of a typical gap) at 10 of 195 charges, by up to 0.85 eV, though at none in a Mo or W dichalcogenide.", "definitions": "A defect counts as named while its guests stay near their sites and no other atom leaves its own by most of a bond. Other defects of the same atoms, such as swaps, weren't searched in full. Charge transition levels are thermodynamic, between the lowest shapes and spins found at each charge, and include the weakly screened energy of charging a sheet in vacuum. Of the band gaps, only the screened hybrid's and G₀W₀'s have that energy too, so a level just beyond another method's edge (a negative depth) can be inside a free sheet's gap. The screened hybrid's depths can be a few tenths of an eV too large, as its gap is mostly wider than G₀W₀'s and lacks spin–orbit coupling. A substrate or a dielectric would narrow the gap, and make donors and acceptors shallower. A carrier spreads over the cell if its mean weight on the outer half of the atoms is over 60% of that on all. A charge that is only such a carrier isn't counted, and a method that doesn't hold a charge has no value for its levels. A defect that is positive at mid-gap acts as a donor, and one that is negative as an acceptor, while a neutral one may still be a deep trap. There two charges are given where a level lies within 0.1 eV, and a neutral defect's spread carrier counts as given up. The screening length is 2π times the in-plane polarisability. One-electron levels are Kohn–Sham eigenvalues above that method's valence band, aligned by the far atoms with no charge correction. They're among the ten bands on either side of the last filled one, less those that spread over the cell. Without spin or spin–orbit coupling each holds two electrons. HSE06's solid reservoirs have r²SCAN+rVV10's cells, which are scaled to its own minimum unless they hold layers, chains or molecules. In a limit that is rich in one of the host's elements, the monolayer sets the other's, and no further compound is considered. A method in which the monolayer is unstable against its elements has no such limits. Heights count from the bent sheet, and nearest atoms are in Å from the defect's middle, with z along the normal. Moments are Hirshfeld's. A small v is a vacancy.", "notes": ["At the charge +2, r²SCAN+rVV10 didn't hold a further hole at the defect.", "In r²SCAN+rVV10 the level to the charge -2 lies well inside the conduction band, and isn't listed.", "In the screened hybrid the charge +1 is stable over less than 0.15 eV, which is within the method's error."], "host_values": {"lattice_constants_Å": {"HSE06": [3.15], "r²SCAN+rVV10": [3.172], "rev-vdW-DF2": [3.17]}, "bonds_in_HSE06_Å": {"Mo–S": [2.39]}, "band_gap_eV": {"HSE06": 2.22, "screened hybrid": 2.75, "r²SCAN+rVV10": 1.77, "rev-vdW-DF2": 1.73, "r²SCAN+rVV10 with spin–orbit coupling": 1.73, "G₀W₀ from r²SCAN, on HSE06's structure": 2.49}, "valence_band_from_the_vacuum_eV": {"HSE06": -6.38, "screened hybrid": -6.66, "r²SCAN+rVV10": -6.16, "rev-vdW-DF2": -6.16, "r²SCAN+rVV10 with spin–orbit coupling": -6.12}, "static_screening_length_in_r²SCAN+rVV10_Å": 42.2, "formation_energy_eV_per_formula_unit": {"HSE06": -2.92, "r²SCAN+rVV10": -2.78, "rev-vdW-DF2": -2.68}}, "formation_energy_when_neutral_eV": {"from solid Te (P3_121) and α-S": {"HSE06": 3.91, "r²SCAN+rVV10": 4.05, "rev-vdW-DF2": 3.91}, "on the two limits": "They are lower bounds, since a guest's own compounds with the host's elements may form first, which can raise them by several eV.", "Mo-rich, with Te from solid Te (P3_121)": {"HSE06": 0.99, "r²SCAN+rVV10": 1.27, "rev-vdW-DF2": 1.24}, "S-rich, with Te from solid Te (P3_121)": {"HSE06": 3.91, "r²SCAN+rVV10": 4.05, "rev-vdW-DF2": 3.91}}, "energy_to_part_it_into_its_two_neutral_defects_eV": {"HSE06": 0.05, "r²SCAN+rVV10": 0.04, "rev-vdW-DF2": 0.04}, "charge_with_the_Fermi_level_at_mid_gap": {"HSE06": "0", "screened hybrid": "0", "r²SCAN+rVV10": "0", "rev-vdW-DF2": "0"}, "charges_stable_within_the_gap": {"HSE06": [0, -1], "screened hybrid": [1, 0, -1]}, "charge_transition_levels": [{"transition": "(+1/0)", "from_the_vacuum_eV": {"HSE06": -6.56, "screened hybrid": -6.56}, "above_the_valence_band_eV": {"HSE06": -0.19, "screened hybrid": 0.1}, "below_the_conduction_band_eV": {"HSE06": 2.41, "screened hybrid": 2.65}}, {"transition": "(0/-1)", "from_the_vacuum_eV": {"HSE06": -4.65, "screened hybrid": -4.62, "r²SCAN+rVV10": -4.63, "rev-vdW-DF2": -4.58, "r²SCAN+rVV10 with spin–orbit coupling": -4.62}, "above_the_valence_band_eV": {"HSE06": 1.73, "screened hybrid": 2.04, "r²SCAN+rVV10": 1.53, "rev-vdW-DF2": 1.58, "r²SCAN+rVV10 with spin–orbit coupling": 1.5}, "below_the_conduction_band_eV": {"HSE06": 0.49, "screened hybrid": 0.72, "r²SCAN+rVV10": 0.24, "rev-vdW-DF2": 0.15, "r²SCAN+rVV10 with spin–orbit coupling": 0.23}}], "agreement_of_the_methods": "HSE06, r²SCAN+rVV10 and rev-vdW-DF2 agree on the sign of the formation energy from the elements, and span 0.14 eV, or 3% of the largest. HSE06, screened hybrid, r²SCAN+rVV10 and rev-vdW-DF2 agree on its charge at mid-gap. From the vacuum, the 2 functionals' (+1/0) levels span 0.00 eV, or 0% of HSE06's gap. From the vacuum, the 4 functionals' (0/-1) levels span 0.07 eV, or 3% of HSE06's gap.", "states": [{"charge": 1, "method": "HSE06", "net_spin_μB": 1, "structure": "One Te lies 0.43 Å outwards and 0.12 Å sideways from a site of S, with 3 Mo at 2.69 (×2) and 2.73 Å. A site of S is empty, and around it Mo–Mo is 3.11 and 3.17 (×2) Å, against 3.15 Å in the perfect sheet. The two sites are 3.15 Å apart, in one plane of atoms.", "largest_moments_μB": ["Mo 0.29", "Mo 0.21", "Mo 0.20"], "Bader_charges_e": ["Te -0.12"], "one_electron_levels_in_the_gap_eV": {"HSE06": ["1.38 (×2): up, empty, 70% on Mo, 28% on S", "0.46: down, empty, 69% on Mo, 29% on S", "1.69: down, empty, 70% on Mo, 28% on S", "1.74: down, empty, 71% on Mo, 27% on S"]}, "charge_correction_eV": 0.79, "nearest_atoms": ["Te 0.76 -1.31 2.00", "Mo 0.81 -3.25 0.08", "Mo -0.81 -0.48 0.00", "Mo 2.39 -0.46 0.04", "Mo 0.83 2.23 -0.03", "Mo -2.34 2.22 -0.05", "S 0.79 -1.42 -1.46", "S -0.75 1.31 -1.53", "S -2.31 3.99 1.52", "S -3.87 1.32 1.51", "S 0.79 4.00 1.53", "S -2.38 -1.38 1.54", "S 2.39 1.38 1.55", "S 3.98 -1.39 1.57", "S 2.41 -4.16 1.60", "S -0.80 -4.17 1.59"]}, {"charge": 0, "method": "HSE06", "net_spin_μB": 0, "structure": "One Te lies 0.41 Å outwards and 0.15 Å sideways from a site of S, with 3 Mo at 2.68 (×2) and 2.73 Å. A site of S is empty, and around it Mo–Mo is 3.00 and 3.05 (×2) Å, against 3.15 Å in the perfect sheet. The two sites are 3.15 Å apart, in one plane of atoms.", "Bader_charges_e": ["Te -0.14"], "one_electron_levels_in_the_gap_eV": {"HSE06": ["1.80: empty, 70% on Mo, 28% on S", "1.84: empty, 71% on Mo, 26% on S"], "r²SCAN+rVV10 with spin–orbit coupling": ["1.26 (×2): empty", "1.32 (×2): empty"]}, "nearest_atoms": ["Te 0.75 -1.30 1.97", "Mo -0.80 -0.42 -0.03", "Mo 0.80 -3.26 0.07", "Mo 2.40 -0.47 0.02", "Mo 0.78 2.18 -0.07", "Mo -2.29 2.18 -0.09", "S 0.79 -1.42 -1.47", "S -2.29 3.95 1.50", "S 0.77 3.96 1.51", "S -3.83 1.30 1.50", "S -2.36 -1.36 1.52", "S 2.35 1.36 1.53", "S 2.41 -4.16 1.59", "S 3.98 -1.40 1.56", "S -0.75 1.30 -1.63", "S -0.79 -4.17 1.59"]}, {"charge": -1, "method": "HSE06", "net_spin_μB": 1, "structure": "One Te lies 0.41 Å outwards and 0.16 Å sideways from a site of S, with 3 Mo at 2.68 (×2) and 2.74 Å. A site of S is empty, and around it Mo–Mo is 2.99, 3.06 and 3.18 Å, against 3.15 Å in the perfect sheet. The two sites are 3.15 Å apart, in one plane of atoms.", "largest_moments_μB": ["Mo 0.60", "Mo 0.57", "Mo -0.27", "Mo -0.08"], "Bader_charges_e": ["Te -0.18"], "one_electron_levels_in_the_gap_eV": {"HSE06": ["0.02: up, filled, 68% on Mo, 30% on S", "0.95: up, filled, 70% on Mo, 28% on S", "2.17: up, empty, 76% on Mo, 22% on S", "0.24: down, filled, 70% on Mo, 27% on S", "2.19: down, empty, 75% on Mo, 23% on S"], "r²SCAN+rVV10 with spin–orbit coupling": ["0.02: filled", "0.06: filled", "0.22: filled", "1.03: filled", "1.62: empty", "1.68: empty"]}, "charge_correction_eV": 0.73, "nearest_atoms": ["Te 0.76 -1.29 1.97", "Mo -0.81 -0.41 -0.03", "Mo 0.80 -3.26 0.07", "Mo 2.42 -0.49 0.01", "Mo 0.83 2.16 -0.11", "Mo -2.35 2.15 -0.13", "S 0.79 -1.43 -1.46", "S -2.30 3.92 1.48", "S 0.79 3.94 1.48", "S -2.37 -1.35 1.52", "S -3.85 1.28 1.49", "S 2.37 1.34 1.52", "S 2.40 -4.17 1.60", "S -0.79 -4.17 1.59", "S 3.99 -1.42 1.56", "S -0.75 1.30 -1.64"]}], "run_times": ["r²SCAN+rVV10 single point in our DFT code (48 atoms): 16 s on 4 vCPUs (AMD EPYC).", "r²SCAN+rVV10 rough relaxations of the search, up to eight in turn, in our DFT code, 18 runs (47 atoms): 29 to 816 s each on 4 vCPUs (AMD EPYC 9755).", "relaxations with a learned potential, and not DFT (47 atoms): 2 s on one shared H100.", "relaxations with the learned potential PET-MAD, and not DFT (47 atoms): 95 s on 16 vCPUs (Intel Xeon).", "r²SCAN+rVV10 single point in our DFT code, 4 runs (107 to 108 atoms): 25 to 124 s each on 16 vCPUs (AMD EPYC, AMD EPYC 9755, Intel Xeon 6975P-C).", "r²SCAN+rVV10 relaxation in our DFT code, 8 runs (107 atoms): 76 to 222 s each on 16 vCPUs (AMD EPYC 9755, Intel Xeon 6975P-C).", "HSE06 single point in our DFT code (108 atoms): 13 s on one H200.", "HSE06 relaxation in our DFT code, 3 runs (107 atoms): 13 to 19 s each on one H100.", "HSE06 search for a lower electronic state in our DFT code, 3 runs (107 atoms): 33 to 40 s each on one H100.", "screened hybrid single point in our DFT code (108 atoms): 22 s on one H200.", "screened hybrid single point with a search for a lower electronic state in our DFT code, 3 runs (107 atoms): 32 to 92 s each on one H100.", "rev-vdW-DF2 single point in our DFT code (108 atoms): 21 s on 16 vCPUs (AMD EPYC).", "rev-vdW-DF2 relaxation with a search for a lower electronic state in our DFT code, 3 runs (107 atoms): 70 to 301 s each on 16 vCPUs (AMD EPYC 9755).", "r²SCAN+rVV10 search for a lower electronic state in our DFT code, 2 runs (107 atoms): 329 to 384 s each on 16 vCPUs (AMD EPYC 9755, Intel Xeon 6975P-C).", "r²SCAN+rVV10 spin–orbit single point in our DFT code (108 atoms): 10 s on one H200.", "r²SCAN+rVV10 spin–orbit single point with a search for a lower electronic state in our DFT code, 2 runs (107 atoms): 16 to 33 s each on one H100."]}